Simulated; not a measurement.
{"formula": "SrCu3Si2", "space_group": "C2/m", "property": "optical response and colour of a metal", "method": {"name": "r²SCAN", "program": "dft", "known_error": "In our tests on 21 metals, its reflectance near 633 nm missed the measured one by 4 percentage points in the median, but by 19 to 28 in copper, TiN and AuAl₂, and in an earlier test by 38 in VN."}, "notes": ["The spectrum is that of independent particles, without local fields or spin–orbit coupling. The free electrons' damping isn't calculated, but taken as 0.1 eV. The transitions between bands are smeared by 0.1 eV, and their lifetimes, which would smooth peaks and dips, are left out.", "A reflectance is a flat surface's at normal incidence, and the colour is that of its mirror reflection in daylight. They and ε are means over polarisations. The film is free-standing and has that mean ε, and the sunlight is AM1.5G. The sphere is far smaller than the wavelength, and a value for a range is a mean over photon energy.", "r²SCAN puts the filled d bands of Cu too high, so any transitions from them begin too low, in a true metal by some tenths of an eV.", "The lowest plasmon is taken as the first energy at which ε₁ rises through zero with an ε₂ under 2, or under 5 if that zero is sharp. The strongest peak of energy loss can lie far higher. Over 8 eV ε₁ often grazes zero, so the plasmon can be many eV wide, and another zero could have counted. Its energy hasn't been tested against measurement."], "structure": {"cell": {"a": 15.26, "b": 3.995, "c": 7.151, "beta": 113.35}, "sites": [["Sr", "4i", 0.1556, 0, 0.0737], ["Cu", "4i", 0.029, 0, 0.3597], ["Cu", "4i", 0.3158, 0, 0.5563], ["Cu", "4i", 0.412, 0, 0.3498], ["Si", "4i", 0.1798, 0, 0.6408], ["Si", "4i", 0.4803, 0, 0.8169]], "relaxed_in": "r²SCAN", "starting_structure": "a calculated one from the Alexandria database"}, "values": {"unscreened_plasma_energy_of_free_electrons_eV": 4.6, "least_unscreened_plasma_energy_over_polarisations_eV": 3.32, "polarisation_of_plasmon_and_onset": "in the direction in which the crystal conducts best", "lowest_plasmon_eV": 14.57, "interband_onset_eV": null, "reflectance_percent": {"450 nm": 41, "550 nm": 49, "633 nm": 55, "650 nm": 56}, "permittivity_at_633_nm": {"ε1": -4.6, "ε2": 13}, "interband_ε2": {"0.5 eV": 58, "0.75 eV": 33, "1 eV": 23, "1.25 eV": 20, "1.5 eV": 18, "2 eV": 12, "3 eV": 9.6, "5 eV": 7.2}, "plasmonic_quality_−ε1/ε2_at_633_nm": 0.37, "colour_CIELAB": {"L*": 76, "a*": 2, "b*": 9, "C*": 9}, "sunlight_absorbed_by_an_opaque_piece_percent": 41, "daylight_through_a_10_nm_film_percent": 38, "width_of_hyperbolic_range_eV": 0.0, "absorption_of_a_small_sphere_in_water_um2_per_um3": {"400 to 700 nm": 23, "700 to 1350 nm": 6.3}, "mean_interband_ε2_from_800_to_2500_nm": 27}, "ground_state": {"method": "r²SCAN", "program": "dft", "energy_above_hull_meV_per_atom": 54, "magnetic_order": "none"}, "notes_on_the_results": {"notes": ["The free electrons' plasma energy is 4.60 eV (6.0 along b, 4.0 nearly perpendicular to the bc plane and 3.3 at 7° from c). The plasmon is given for light polarised in the direction in which the crystal conducts best. That polarisation's ε₁ first rises through zero at 2.87 eV, but with an ε₂ of 6.8 that is too damped to count as a plasmon. The lowest zero that is sharp, or has little loss, is the plasmon at 14.57 eV.", "For light polarised in the direction in which the crystal conducts best, the ε₂ of the transitions between bands is already over 1 at 0.3 eV, the lowest energy that is looked at, so no onset is given. A clear window, in which it stays under 1 just above the plasmon, is looked for only where the plasmon lies under 5 eV.", "At 633 nm, by axis, ε is −7.5 + 16i at 18° from c, −5.4 + 9.8i along b and −1.0 + 13i at 41° from a. Depending on the polarisation, the reflectance runs from 48 to 61%, a contrast of 13 points.", "The absorption of a small sphere of it in water has no strong, clear peak between 0.5 and 5 eV, but rises to 70 μm² per μm³ by 5 eV. The sphere's plasmon needs ε₁ near −3.5 and a small ε₂.", "From 2.15 eV to 3.46 eV, ε₁ is negative for one polarisation and positive for another, and that is the widest of several such stretches. But to count as hyperbolic it has to be larger in size than ε₂ in both, and no such range is 0.05 eV wide. Within that stretch it comes nearest at 2.60 eV, where ε is −2.4 + 7.1i along b and 3.2 + 10i at 55° from a."]}, "run_times": {"this_property": ["r²SCAN single point with independent-particle optics (12 atoms, 405 k-points, 147 bands, k·p interpolation between the k-points): 53 s on 16 vCPUs (AMD EPYC)."]}}